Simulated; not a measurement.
{"formula": "CaScGe", "space_group": "P4/nmm", "property": "magnetic ground state among collinear orders", "method": {"name": "r²SCAN", "program": "dft", "known_error": "On metals with no moment on V to Ni or in an f shell in our tests, it told rightly whether a magnet has a net moment or is an antiferromagnet in 4 of 7, gave moments to 7 of 18 that have no magnetic order, and made weak magnets' moments several times too large. Its competing phases and elements may have used any of our builds. Put on one zero, their energies agreed within 0.13 meV per atom in nine of ten, but about one magnetic run in fifty ended in another state."}, "notes": ["The moments are spins alone, and a site's is that within a sphere whose radius is about 0.4 of its atom's shortest bond.", "The polarisation is averaged over about 0.1 eV.", "r²SCAN can give a metal moments that are too large, or that the real one lacks, and can choose the wrong order."], "caution": "Some of these results are doubtful; see the notes after them.", "structure": {"origin_choice": 2, "cell": {"a": 4.432, "c": 7.6}, "sites": [["Ca", "2c", 0.25, 0.25, 0.3557], ["Sc", "2a", 0.75, 0.25, 0], ["Ge", "2c", 0.25, 0.25, 0.766]], "relaxed_in": "r²SCAN", "starting_structure": "a calculated one from the Alexandria database"}, "values": {"magnetic_order": "ferromagnetic", "kind_of_order_is_decided_in_this_method": true, "net_moment_μB_per_formula_unit": 1.0, "magnetisation_T": 0.16, "site_moments_μB": {"Ca": 0.08, "Sc": 0.47, "Ge": -0.04}, "spin_polarisation_at_fermi_level_percent": 98, "whole_band_gap_of_the_insulating_spin_eV": 0.67, "list_of_orders": [{"order": "parallel spins", "energy_meV_per_magnetic_atom": 0}, {"order": "spins opposed in none of the Sc–Sc pairs at 3.13 Å and all at 7.60 Å", "energy_meV_per_magnetic_atom": 4.9}, {"order": "spins opposed in 1/4 of the Sc–Sc pairs at 3.13 Å and none at 7.60 Å (0.3 μB on Sc)", "energy_meV_per_magnetic_atom": 79}, {"order": "spins opposed in half of the Sc–Sc pairs at 3.13 Å and none at 7.60 Å (0.2 μB on Sc)", "energy_meV_per_magnetic_atom": 80}]}, "ground_state": {"method": "r²SCAN", "program": "dft", "energy_above_hull_meV_per_atom": 38}, "notes_on_the_results": {"notes": ["By their coarse meshes of k-points, the list's energies can be several meV off.", "This is the lowest state found from ten collinear starts. The list's distances and energies, per Sc, are from rougher runs with fewer k-points, on the structure relaxed from parallel spins. With the full k-points, and relaxed only where that promised a gain, the best other state lies 5.0 meV per Sc higher. The list leaves out further states, from +80 up.", "It is a half-metal, with its gap in the minority spin."]}}